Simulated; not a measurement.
{"material": "amorphous Al₂SiO₅", "defect": "Ga in place of Al", "method": "These results are calculated by density functional theory, in the hybrid HSE06 unless a key names another functional. The film is modelled by 6 periodic cells, with no surface, which were chosen from 8 for a low energy, a wide gap and few dangling bonds. First the learned potential PET-MAD-S 1.6 quenched them from the melt at about 70 K/ps, with springs to keep hot anions from pairing. r²SCAN then aged each by keeping whichever of over 100 local disturbances lowered it, and r²SCAN+rVV10 relaxed it to zero stress. Plain r²SCAN then relaxed its atoms once more. Each site is a random Al atom of a cell. The film only relaxes about the defect, and isn't melted or annealed with it, so an impurity that was there during growth may be bonded otherwise. Our plane-wave PAW DFT code relaxed each charge at fixed volume and spin, first in r²SCAN (500 eV) from distorted starts and from the neighbouring charges' structures, and then in HSE06 (450 eV) from the best of those, at the k-point (¼, ¼, ¼), with Γ too for the band edges. Spin–orbit coupling and zero-point motion are left out. Charged cells have Kumagai and Oba's correction, and vertical levels that of Gake et al., both in our own code, with the film's dielectric constants from perturbation theory in r²SCAN, at Γ in one to three of its cells.", "known_error": "In our tests, mostly on vacancies, H and main-group guests in oxides and nitrides, a site's thermodynamic level in HSE06 moved by 0.05 eV in VASP at the same structures (root mean square), by 0.2 in a cell four times as large, and by 0.2 with 60% more starts, which moved a mean of six sites by 0.1. Most hardly moved, and a few by 1 eV or more. Those starts moved HSE06's vertical levels by 0.4 eV, and formation energies in both HSE06 and r²SCAN by 0.2, apart from two sites in Si₃N₄. Where we compared them, HSE06's gaps of such cells lay from about 1.5 eV under measured ones (SiO₂ and AlN) to about 1 over (Nb₂O₅), so whether a level near an edge is in a real film's gap isn't settled.", "check_against_measurements": "In HSE06, eleven vertical levels in amorphous oxides were 0.9 eV from measured absorption, photoemission and detrapping energies (root mean square), which misses our bar of 0.6, though an absorption also has the attraction that these leave out. The error in a change was 1.2 eV, against 2.1 for predicting none. HSE06's thermodynamic levels in two silicate glasses failed against redox potentials in melts: under 80% of pairs were in order, and changes were worse than predicting none. A melt compensates each charge and these cells don't, and the errors follow the defect's charge, by about 1 eV for each unit.", "warnings": ["Some of these results are doubtful; see the notes after them."], "definitions": "A level is the Fermi level at which two relaxed charges are equal in energy, whatever barrier lies between them. A vertical level keeps the atoms of its first charge, and has no attraction between electron and hole. Each method's edges are its own highest filled and lowest empty levels of the same cell with nothing added. They can be tail states, and they and the film's own traps can lie on the miscoordinated atoms that a fast quench leaves. U is the level at which a charge gains an electron less that at which it loses one. It is given only at sites where every carrier is on or beside the defect, and the spin on the Ga changes in both steps with no bond between anions made or broken, so its mean needn't be the difference of the mean levels. A carrier counts as spread if under about half of it lies in a sphere of 15 atoms' volume. So small a cell can't hold a shallow, hydrogen-like state. A state with no unpaired electron is spin-restricted. Each method has its own state of each charge, which is the lowest that it found, except that one with a spread carrier has to be 0.7 eV lower to count, and one with a carrier trapped elsewhere 0.5 eV. Charges that weren't tried can be lower, as the film itself can trap further carriers. A bond is any contact within 0.45 Å of the covalent radii's sum that no third atom bridges at over 80°. Formation energies have the Fermi level at the method's own valence edge, and exchange atoms with α-Ga and fcc Al. They leave out what the glass itself gained, where undoing the defect shows a gain. If the Ga held all the change, its formal valence would be the charge plus 3. An atom's spin or share is that in its Voronoi cell.", "charges_tried": ["+1", "0", "−1", "−2"], "site": "6 of 6", "place_angstrom": [6.4, 11.24, 2.11], "bonds_of_the_Al_that_was_there_in_r2scan": "O at 1.69, O at 1.77, O at 1.78, O at 1.80 Å", "the_host_cells_atoms_by_number_of_bonds_in_r2scan": {"Al": {"4": 16, "5": 12}, "O": {"2": 30, "3": 40}, "Si": {"4": 14}}, "structure_before_relaxing_made_from_the_r2scan_host": {"lattice_angstrom": [[10.756, -0.027, -0.294], [-0.025, 11.6, -0.233], [-0.302, -0.238, 11.063]], "positions_angstrom": {"Al1": [3.7, 5.44, 9.63], "Al2": [6.23, 11.25, 5.33], "Al3": [1.6, 9.46, 2.93], "Al4": [10.2, 5.68, 7.86], "Al5": [1.47, 8.46, 7.43], "Al6": [0.37, 2.88, 9.09], "Al7": [8.28, 5.24, 5.98], "Al8": [6.31, 8.05, 1.37], "Al9": [2.16, 4.86, 0.36], "Al10": [10.16, 1.67, 4.22], "Al11": [3.55, 9.55, 9.63], "Al12": [0.6, 6.33, 2.18], "Al13": [4.52, 2.44, 5.74], "Al14": [3.62, 1.54, 2.77], "Al15": [4.08, 5.71, 5.46], "Al16": [8.96, 6.62, -0.29], "Al17": [0.92, 7.25, 9.82], "Al18": [1.61, 6.89, 4.69], "Al19": [8.89, 1.44, 1.36], "Al20": [2.3, 0.08, 4.79], "Al21": [10.54, 3.34, 0.12], "Al22": [7.59, 9.15, 4.2], "Al23": [10.59, 11.25, 8.12], "Al24": [3.98, 10.25, 1.8], "Al25": [8.38, 6.52, 2.61], "Al26": [1.57, 1.5, 6.78], "Al27": [7.94, 3.71, 8.82], "O28": [10.15, 5.16, 5.93], "O29": [2.06, 5.95, 10.19], "O30": [6.15, 1.55, 5.4], "O31": [7.86, 4.78, 10.47], "O32": [4.34, 1.95, 10.14], "O33": [0.55, 1.34, 8.21], "O34": [8.7, 1.38, 5.02], "O35": [0.85, 1.13, 5.23], "O36": [7.33, 5.46, 1.78], "O37": [0.73, 4.38, 8.18], "O38": [0.91, 10.24, 4.43], "O39": [10.05, 0.82, 2.66], "O40": [5.68, 9.67, 1.6], "O41": [4.01, 2.84, 1.74], "O42": [4.5, 1.97, 7.45], "O43": [2.85, 10.75, 3.15], "O44": [10.93, 9.98, 6.81], "O45": [7.53, 3.79, 5.47], "O46": [6.48, 8.93, 5.52], "O47": [2.91, 9.05, 6.61], "O48": [7.57, 0.45, 1.4], "O49": [0.72, 5.58, 3.87], "O50": [8.55, 4.98, 7.77], "O51": [9.98, 6.33, 9.64], "O52": [4.97, 8.73, 10.13], "O53": [4.62, 10.82, 5.7], "O54": [7.49, 8.03, 2.77], "O55": [8.89, 5.62, 3.96], "O56": [4.78, 0.3, 2.25], "O57": [3.07, 10.34, 0.15], "O58": [0.81, 10.67, 1.45], "O59": [1.17, 3.09, 10.63], "O60": [0.91, 8.56, 0.13], "O61": [3.37, 6.75, 4.04], "O62": [2.13, 3.08, 6.52], "O63": [3.39, 4.72, 8.12], "O64": [10.51, 1.47, 0.44], "O65": [7.72, 6.84, 6.01], "O66": [2.46, 0.01, 6.62], "O67": [9.64, 6.78, 1.37], "O68": [3.65, 4.31, 11.01], "O69": [7.4, 7.72, -0.21], "O70": [4.5, 4.09, 5.25], "O71": [9.25, 9.3, 4.67], "O72": [5.19, 6.23, 9.57], "O73": [7.98, 2.1, 7.43], "O74": [9.51, 3.05, 9.51], "O75": [3.52, 1.48, 4.55], "O76": [1.89, 1.41, 2.39], "O77": [8.84, 3.21, 1.08], "O78": [2.42, 6.11, 1.73], "O79": [3.88, 10.71, 8.41], "O80": [5.09, 6.79, 6.32], "O81": [6.61, 7.99, 8.13], "O82": [2.16, 8.56, 9.12], "O83": [0.73, 8.02, 5.75], "O84": [0.52, 7.11, 8.06], "O85": [2.28, 5.75, 6.07], "O86": [10.27, 3.33, 3.86], "O87": [9.01, 0.02, 8.82], "O88": [6.41, 0.77, 9.01], "O89": [6.9, 10.75, 3.74], "O90": [5.02, 6.96, 1.79], "O91": [0.49, 4.81, 1.18], "O92": [7.39, 11.21, 6.59], "O93": [6.25, 3.36, 8.94], "O94": [0.96, 7.85, 3.17], "O95": [6.31, 3.35, 0.64], "O96": [0.62, 10.74, 9.84], "O97": [3.12, 8.65, 2.15], "Si98": [3.58, 10.49, 6.85], "Si99": [-0.05, 9.46, 5.51], "Si100": [6.43, 7.64, 6.51], "Si101": [3.56, 7.09, 2.4], "Si102": [1.43, 10.06, -0.04], "Si103": [7.59, 4.28, 0.76], "Si104": [5.33, 2.02, 8.82], "Si105": [2.13, 4.52, 7.2], "Si106": [0.58, 0.71, 1.92], "Si107": [10.25, 4.82, 4.34], "Si108": [7.6, 2.24, 5.79], "Si109": [7.7, 0.53, 8.07], "Si110": [5.96, 7.61, 9.55], "Si111": [4.73, 3.16, 0.37], "Ga112": [6.4, 11.24, 2.11]}}, "gap_in_hse06_ev": 5.57, "gap_in_r2scan_ev": 4.43, "levels": [{"charges": "+1/0", "above_valence_edge_in_hse06_ev": 0.27, "below_conduction_edge_in_hse06_ev": 5.3, "above_valence_edge_in_r2scan_ev": -0.35, "notes_on_hse06": ["Here a carrier lies mainly on the film's atoms beyond the defect's first neighbours at charge +1, in a trap that the film has anyway or that the defect made."]}, {"charges": "0/−1", "above_valence_edge_in_hse06_ev": 5.4, "below_conduction_edge_in_hse06_ev": 0.17, "above_valence_edge_in_r2scan_ev": 4.39}, {"charges": "−1/−2", "above_valence_edge_in_hse06_ev": 4.0, "below_conduction_edge_in_hse06_ev": 1.57, "above_valence_edge_in_r2scan_ev": 3.2}, {"charges": "0/−2", "above_valence_edge_in_hse06_ev": 4.7, "below_conduction_edge_in_hse06_ev": 0.87, "above_valence_edge_in_r2scan_ev": 3.79}], "vertical_levels": [{"from_charge": "−1", "to_charge": "0", "above_valence_edge_in_hse06_ev": 3.15, "below_conduction_edge_in_hse06_ev": 2.42}, {"from_charge": "−1", "to_charge": "−2", "above_valence_edge_in_hse06_ev": 6.61, "below_conduction_edge_in_hse06_ev": -1.04, "notes_on_hse06": ["Here it lies within the conduction band."]}], "u_by_charge_in_hse06_ev": {"−1": -1.4}, "states_in_hse06": [{"charge": "+1", "unpaired_electrons": 1, "carriers": "some trapped elsewhere in the film", "lowest_of_the_charges_tried_at_fermi_levels": "below 0.27 eV", "formation_energy_in_r2scan_ev": 3.48, "correction_included_in_hse06_ev": 0.34, "bonds_of_the_added_Ga": "O at 1.75, O at 1.85, O at 1.85, O at 1.89 Å", "atoms_with_most_spin": [{"atom": "O70", "spin": 0.91, "from_the_added_atom_angstrom": 5.7, "bonds": "Al at 1.85, Al at 1.92 Å"}], "other_minima": [{"uncorrected_energy_over_this_in_hse06_ev": 0.08, "unpaired_electrons": 1}], "unpaired_electrons_tried_in_either_method": [1], "starts": {"HSE06": 3, "r²SCAN": 10}, "largest_force_ev_per_angstrom": 0.024, "relaxed_positions_of_atoms_that_moved_over_0.15_angstrom": {"Al2": [6.3, 11.11, 5.39], "Al13": [4.52, 2.21, 5.82], "O34": [8.66, 1.53, 4.97], "O45": [7.32, 3.84, 5.55], "O48": [7.6, 0.46, 1.24], "O53": [4.69, 10.87, 5.84], "O79": [3.74, 10.79, 8.44]}}, {"charge": "0", "unpaired_electrons": 0, "lowest_of_the_charges_tried_at_fermi_levels": "above 0.27 eV and below 4.70 eV", "formation_energy_in_r2scan_ev": 3.14, "bonds_of_the_added_Ga": "O at 1.75, O at 1.85, O at 1.85, O at 1.88 Å", "unpaired_electrons_tried_in_either_method": [0], "starts": {"HSE06": 2, "r²SCAN": 10}, "largest_force_ev_per_angstrom": 0.017}, {"charge": "−1", "unpaired_electrons": 1, "carriers": "on or beside the defect", "formation_energy_in_r2scan_ev": 7.53, "correction_included_in_hse06_ev": 0.21, "bonds_of_the_added_Ga": "O at 1.83, O at 1.92, O at 1.93, O at 2.01 Å", "atoms_with_most_spin": [{"atom": "Al19", "spin": 0.27, "from_the_added_atom_angstrom": 2.7, "bonds": "O at 1.71, O at 1.85, O at 1.91, O at 2.03 Å"}, {"atom": "Ga112", "spin": 0.24}, {"atom": "O48", "spin": 0.19, "from_the_added_atom_angstrom": 1.8, "bonds": "Al at 1.71, Ga at 1.83 Å"}], "unpaired_electrons_tried_in_either_method": [1], "starts": {"HSE06": 1, "r²SCAN": 12}, "largest_force_ev_per_angstrom": 0.02, "relaxed_positions_of_atoms_that_moved_over_0.15_angstrom": {"Al19": [8.73, 1.34, 1.44], "O34": [8.78, 1.39, 5.16], "O48": [7.88, -0.04, 0.92], "O76": [1.86, 1.32, 2.55], "Ga112": [6.58, 11.45, 2.0]}}, {"charge": "−2", "unpaired_electrons": 0, "carriers": "on or beside the defect", "lowest_of_the_charges_tried_at_fermi_levels": "above 4.70 eV", "formation_energy_in_r2scan_ev": 10.73, "correction_included_in_hse06_ev": 0.78, "bonds_of_the_added_Ga": "O at 1.91, O at 1.94, O at 1.96, Al at 2.52 Å", "unpaired_electrons_tried_in_either_method": [0, 2], "starts": {"HSE06": 1, "r²SCAN": 20}, "largest_force_ev_per_angstrom": 0.034, "relaxed_positions_of_atoms_that_moved_over_0.15_angstrom": {"Al7": [8.24, 5.26, 6.12], "Al10": [10.08, 1.79, 4.26], "Al14": [3.38, 1.52, 2.75], "Al19": [8.58, 1.08, 1.45], "Al20": [2.08, 0.19, 4.58], "Al27": [8.0, 3.62, 8.93], "O34": [8.61, 1.51, 5.05], "O35": [0.68, 1.19, 5.37], "O36": [7.43, 5.25, 1.88], "O39": [9.88, 0.97, 2.76], "O41": [3.68, 2.8, 1.64], "O43": [3.01, 10.53, 3.39], "O45": [7.43, 3.89, 5.55], "O46": [6.48, 8.8, 5.42], "O48": [9.66, 0.0, 0.66], "O50": [8.59, 4.86, 7.86], "O53": [4.74, 10.8, 5.85], "O55": [8.84, 5.81, 4.04], "O56": [4.62, 0.37, 2.18], "O58": [0.93, 10.52, 1.54], "O59": [1.28, 3.29, 10.49], "O62": [2.26, 3.02, 6.55], "O64": [11.35, 1.81, 0.65], "O65": [7.79, 6.85, 6.33], "O76": [1.67, 0.94, 2.9], "O77": [8.75, 2.9, 1.0], "O81": [6.49, 8.13, 8.13], "O86": [10.19, 3.46, 3.97], "O93": [6.3, 3.29, 9.1], "O95": [6.2, 3.28, 0.82], "Si103": [7.59, 4.08, 0.83], "Si106": [0.27, 0.57, 1.87], "Si107": [10.17, 4.96, 4.39], "Ga112": [6.46, 11.52, 2.01]}}], "notes_on_the_results": {"warnings": ["HSE06 often shares a hole between two O in silica, as at five of our six sites of Al there, where spin resonance finds it on one."]}}